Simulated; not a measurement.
{"step": "H in a bond of the channel → H on the interface's N, in a cell of charge +1", "site": "one of the stack's own N atoms", "place": "0.1 Å into the amorphous Si₄O₅N₂ from interface 2, Si(001) under Si₄O₅N₂", "stack": "Si₄O₅N₂ on Si(001)", "series": ["a proton that crosses the interface in a stack of Si₄O₅N₂ on Si(001)"], "model": "The clean cell has 236 atoms and is 11.5 × 11.5 Å in the plane. It repeats 18 Å of Si and 11 Å of amorphous Si₄O₅N₂, with no vacuum. In the plane the Si has r²SCAN's lattice constant (a = 5.444 Å). The film is one small, fully bonded network of about 2.4 g/cm³, which stands in for the glass. The channel's atoms with one, two and three bonds to O or N number 4, 4 and 1 at interface 1, and 4, 5 and 3 at interface 2. The cell is one of 48 networks that were annealed by switching bonds under a model of springs, with six H atoms on chosen sorts of site. The learned potential PET-MAD relaxed the lowest, and r²SCAN chose among eight for a low energy, a clean gap, a small field in the channel and a usual density. The cell was aged until 47 anneals and pushes with PET-MAD proposed nothing that r²SCAN put 0.01 eV lower. r²SCAN then relaxed its atoms and its period. A real interface has many local structures, and this is only one.", "method": "Plane-wave PAW DFT in our DFT code, with waves that fade out about a cutoff of 510 eV and end at 561, the one k-point (¼, ¼, ¼) and 0.01 eV of Gaussian smearing. A model of springs sketched routes for this step, with its possible partners and the sides from which they meet. A learned potential followed those, and proposed 3 routes. The meta-GGA r²SCAN took a single point at each one's top, and relaxed the ends of each, with all atoms free in a fixed lattice. It ran a climbing-image nudged elastic band of five inner images on 2 of them, and the one with about the lowest top is given, with a preference for the named bonds and for low ends. The screened hybrid HSE06 then relaxed that route's ends and band again. The values in the double range-separated hybrid HISS are single points on HSE06's structures. A charge's periodic images are removed by this study's own solution of Komsa and Pasquarello's model for layered dielectrics. A band edge is the bulk's in the same functional, lined up by the potential in its layer. Every functional's start, top and end were solved with a search for lower electronic states. This is one step at one site of one model, and another mechanism can be lower. The energies have no vibrations, tunnelling or temperature.", "known_errors": "Against 10 measured activation energies of H₂'s reaction with dangling bonds and of the H's loss, with zero-point terms, HSE06 was 0.35 eV off on average (16% of their size). That missed our marks, but beat predicting no change between like cases. The others' mean misses were: HISS 0.36 eV (17%), r²SCAN 0.39 eV (18%). At the Si and Ge of a channel, its barriers counted from H₂ in the gas were on average 0.33 eV too low (21%), and its energies to free an H atom 0.48 eV too high (18%). Some of the measured barriers count from H₂ dissolved in the oxide, which could move that first error by 0.1 eV (6%) either way. Those are all in Si, SiGe, SiC or SiO₂, and no other material's, passivant's or step's energy was checked. In 162 cases drawn at random, a wider search from another seed found a top over 0.1 eV lower in r²SCAN for 11, by up to 1.05 eV (65% of its barrier). In 124 cases, VASP's r²SCAN barrier on the same structures differed by 0.01 eV on average (0.9%).", "notes": ["In r²SCAN another route's start, with the reactants placed otherwise, lies 0.34 eV under this one's, so the barrier from there is that much higher."], "conventions": "The reaction energy is the end's less the start's. Each is this route's own local minimum, with the reactants or the products side by side, and their lowest form can lie well under it. Atoms keep their numbers in the clean stack, but for added ones and the site's own H, which follow those, and z runs across the layers. Each near atom is given in one periodic image, so a bond may cross the cell's edge. An IAO charge is an atom's charge in our DFT code's intrinsic atomic orbitals. This thin cell's gap is wider than the bulk's, so it can hold a carrier on atoms that it would leave in a thick layer.", "bonds_in_HSE06": {"broken": ["Si1–H237", "Si13–H237"], "formed": ["Si1–Si13", "N142–H237"]}, "barrier_eV": {"HSE06": 1.36, "HISS": 1.62, "r²SCAN": 1.31}, "reverse_barrier_eV": {"HSE06": 1.98, "HISS": 2.18, "r²SCAN": 1.83}, "reaction_energy_eV": {"HSE06": -0.62, "HISS": -0.56, "r²SCAN": -0.52}, "agreement_of_the_functionals": {"spread_of_the_barrier": "0.31 eV, or 23% of HSE06's barrier", "all_give_the_reaction_energy_one_sign": true}, "paths": {"HSE06": {"distance_along_it_angstrom": [0.0, 0.54, 1.18, 1.74, 2.28, 2.74, 3.24], "uncorrected_energy_eV": [0.0, 0.07, 0.53, 1.35, 0.04, -0.54, -0.64], "lengths_angstrom": {"Si1–Si13": [3.15, 3.04, 2.71, 2.49, 2.4, 2.36, 2.36], "Si1–H237": [1.61, 1.61, 1.69, 1.69, 1.91, 2.15, 2.23], "Si13–H237": [1.58, 1.57, 1.58, 1.92, 2.45, 2.9, 3.15], "N142–H237": [2.61, 2.43, 2.1, 1.52, 1.05, 1.03, 1.03]}}, "r²SCAN": {"distance_along_it_angstrom": [0.0, 0.52, 1.18, 1.78, 2.29, 2.85, 3.33], "uncorrected_energy_eV": [0.0, 0.06, 0.49, 1.3, 0.18, -0.49, -0.55], "lengths_angstrom": {"Si1–Si13": [3.15, 3.05, 2.71, 2.47, 2.4, 2.36, 2.36], "Si1–H237": [1.61, 1.61, 1.68, 1.7, 1.9, 2.18, 2.23], "Si13–H237": [1.58, 1.57, 1.58, 1.93, 2.42, 2.97, 3.15], "N142–H237": [2.61, 2.46, 2.13, 1.52, 1.06, 1.03, 1.03]}}}, "hydrogen's_vibrations_in_r²SCAN": {"moving_atoms_with_all_others_held": ["H237"], "harmonic_modes_per_cm": {"start": [526, 596, 2076], "top": ["1334i", 894, 1464], "end": [1040, 1123, 3187]}, "zero_point_energy_to_add_eV": {"barrier": {"H": -0.052, "D": -0.037}, "reverse_barrier": {"H": -0.185, "D": -0.131}, "reaction_energy": {"H": 0.133, "D": 0.094}}}, "rates": {"about": "Estimates as (kT/h) exp(−barrier/kT), with any zero-point term above, and with no entropy or tunnelling. They are for atoms that already lie as at that end, so the supply of a reactant isn't in them. A barrier under 0.15 eV has none, nor has a path with no top between its ends, or an end that is held or that lies over a dip. The isotope ratio is from the harmonic partition functions of the modes above. An error of 0.1 eV is a factor of 18 at 125 °C, and of 6 at 400 °C.", "forward at 125 °C": {"log10_per_second": {"HSE06": -3.6, "HISS": -6.9, "r²SCAN": -3.0}, "spread_in_decades": 3.9, "rate_over_that_with_D_for_every_moving_H": 1.9}, "forward at 400 °C": {"log10_per_second": {"HSE06": 3.4, "HISS": 1.4, "r²SCAN": 3.7}, "spread_in_decades": 2.3, "rate_over_that_with_D_for_every_moving_H": 1.6}, "reverse at 125 °C": {"log10_per_second": {"HSE06": -9.8, "HISS": -12.3, "r²SCAN": -7.9}, "spread_in_decades": 4.4, "rate_over_that_with_D_for_every_moving_H": 4.9}, "reverse at 400 °C": {"log10_per_second": {"HSE06": -0.3, "HISS": -1.8, "r²SCAN": 0.8}, "spread_in_decades": 2.6, "rate_over_that_with_D_for_every_moving_H": 2.6}}, "electrons_in_HSE06": {"gap of Si, eV": 1.13, "start": {"iao_charges": {"H237": -0.17, "Si1": 1.19, "Si13": 0.12, "N142": -1.06}, "localised orbitals over the valence edge of Si": [{"eV": 1.39, "spin": "both", "filling": 0.0, "largest_shares": {"Si13": 0.12, "H237": 0.06, "Si1": 0.05, "Si11": 0.03}}]}, "top": {"iao_charges": {"H237": 0.21, "Si1": 1.02, "Si13": -0.18, "N142": -0.97}, "localised orbitals over the valence edge of Si": [{"eV": 1.15, "spin": "both", "filling": 0.0, "largest_shares": {"H237": 0.14, "Si1": 0.09, "Si13": 0.08, "Si21": 0.08}}]}, "end": {"iao_charges": {"H237": 0.33, "Si1": 0.91, "Si13": -0.17, "N142": -0.87}}}, "ends_in_HSE06": {"start": [{"atom": "H237", "bonds_angstrom": {"Si13": 1.582, "Si1": 1.609}, "bond_angles_degrees": [161.1]}, {"atom": "Si1", "bonds_angstrom": {"O225": 1.596, "H237": 1.609, "N142": 1.683, "Si11": 2.383}, "bond_angles_degrees": [95.8, 101.6, 102.1, 104.8, 123.0, 124.5]}, {"atom": "Si13", "bonds_angstrom": {"H237": 1.582, "Si25": 2.302, "Si4": 2.311, "Si21": 2.313}, "bond_angles_degrees": [90.9, 102.8, 109.4, 111.2, 112.3, 124.4]}, {"atom": "N142", "bonds_angstrom": {"Si1": 1.683, "Si181": 1.769, "Si6": 1.774}, "bond_angles_degrees": [118.5, 119.4, 121.7]}], "end": [{"atom": "H237", "bonds_angstrom": {"N142": 1.03}}, {"atom": "Si1", "bonds_angstrom": {"O225": 1.621, "N142": 1.866, "Si13": 2.363, "Si11": 2.397}, "bond_angles_degrees": [90.8, 104.2, 106.6, 112.9, 119.9, 121.9]}, {"atom": "Si13", "bonds_angstrom": {"Si4": 2.311, "Si25": 2.331, "Si21": 2.347, "Si1": 2.363}, "bond_angles_degrees": [104.0, 105.2, 108.6, 109.1, 114.2, 115.0]}, {"atom": "N142", "bonds_angstrom": {"H237": 1.03, "Si1": 1.866, "Si6": 1.88, "Si181": 1.889}, "bond_angles_degrees": [96.2, 98.7, 102.8, 114.7, 116.1, 121.7]}]}, "near_atoms_in_HSE06_angstrom": {"start": {"H237": [-0.92, 0.18, 0.71], "N142": [0.87, 1.29, -0.82], "Si1": [-0.65, 1.52, -0.13], "Si13": [-1.12, -0.81, 1.93], "O225": [-1.61, 1.15, -1.35], "Si6": [2.31, 1.01, 0.17], "O230": [0.38, -2.51, -0.27], "Si4": [-1.07, -2.63, 0.51], "Si181": [1.08, 1.54, -2.56], "Si15": [2.57, -0.84, 1.48], "Si25": [0.87, -0.59, 3.08], "Si5": [2.03, -2.61, -0.01], "O216": [0.7, 0.19, -3.39], "O219": [-2.5, -2.49, -0.29], "Si11": [-1.09, 3.22, 1.48], "Si168": [-2.78, 1.86, -2.21], "O228": [0.13, 2.71, -3.14], "Si156": [3.73, 0.98, -1.6], "Si14": [2.6, 2.93, 1.42], "Si21": [-3.21, -0.47, 2.87], "N130": [2.77, 1.9, -2.74], "O121": [2.3, 3.73, -0.02], "O201": [-4.0, 1.8, -1.18], "Si32": [0.75, -2.44, 4.46], "Si31": [-3.11, -2.46, 4.2]}, "top, those over 0.1 Å from the start": {"H237": [0.0, 0.0, 0.0], "N142": [0.75, 1.09, -0.73], "Si1": [-0.77, 1.5, 0.07], "Si13": [-0.98, -0.48, 1.59], "O225": [-1.74, 1.19, -1.17], "Si4": [-1.04, -2.52, 0.48], "Si181": [1.01, 1.48, -2.51], "Si11": [-1.11, 3.33, 1.52], "O228": [0.07, 2.66, -3.05], "Si21": [-3.08, -0.42, 2.74], "N130": [2.69, 1.9, -2.67], "O121": [2.15, 3.69, -0.04], "O201": [-4.16, 1.76, -1.33], "Si31": [-3.06, -2.38, 4.13]}, "end, those over 0.1 Å from the start": {"H237": [0.63, -0.03, -0.96], "N142": [0.81, 0.97, -0.79], "Si1": [-0.79, 1.31, 0.12], "Si13": [-1.08, -0.47, 1.65], "O225": [-1.63, 1.11, -1.25], "Si6": [2.37, 0.94, 0.26], "Si4": [-1.06, -2.47, 0.5], "Si21": [-3.12, -0.44, 2.81], "O121": [2.11, 3.67, -0.06]}}, "other_routes_in_r²SCAN": ["Its top lies 0.20 eV over the given one's."], "run_times": ["r²SCAN relaxation in our DFT code (236 atoms): 60 s on 16 vCPUs (AMD EPYC).", "r²SCAN single point with a search for lower states in our DFT code, 4 runs (236 to 237 atoms): 93 to 220 s each on 16 vCPUs (AMD EPYC, Intel Xeon).", "sketches of the reaction's routes from a model of springs: 4 s on 2 vCPUs (Intel Xeon).", "searches for saddles and their ends with a learned potential, and not DFT (237 atoms): 17 s on one shared H100.", "r²SCAN single point in our DFT code, 3 runs (237 atoms): 27 to 49 s each on 16 vCPUs (AMD EPYC, Intel Xeon).", "r²SCAN relaxation of a reaction's end in our DFT code, 6 runs (237 atoms): 51 to 364 s each on 16 vCPUs (AMD EPYC, Intel Xeon).", "r²SCAN elastic band in our DFT code, 2 runs (237 atoms): 823 to 831 s each on 16 vCPUs (Intel Xeon).", "HSE06 relaxation in our DFT code (236 atoms): 245 s on 16 vCPUs (AMD EPYC).", "HSE06 single point with a search for lower states in our DFT code (236 atoms): 29 s on one H200.", "HSE06 relaxation of a reaction's end in our DFT code, 2 runs (237 atoms): 221 to 224 s each on 16 vCPUs (AMD EPYC).", "HSE06 elastic band in our DFT code (237 atoms): 3,497 s on 32 vCPUs (Intel Xeon).", "HSE06 single point with a search for lower states in our DFT code, 3 runs (237 atoms): 434 to 986 s each on 32 vCPUs (AMD EPYC, Intel Xeon).", "HISS single point with a search for lower states in our DFT code, 3 runs (237 atoms): 415 to 1,759 s each on 32 vCPUs (AMD EPYC, Intel Xeon).", "HISS single point with a search for lower states in our DFT code (236 atoms): 48 s on one H200.", "r²SCAN displacements of hydrogen in our DFT code, 3 runs (237 atoms): 223 to 289 s each on 16 vCPUs (AMD EPYC 9755, Intel Xeon)."]}